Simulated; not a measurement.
{"formula": "CsIr(PO4)2", "space_group": "C2/m", "property": "magnetic ordering temperature, exchange couplings and magnons", "method": {"name": "r²SCAN fit to collinear orders' energies, with a classical Monte Carlo", "program": "The DFT code and UppASD 6.0.2", "known_error": "On insulators in our tests, it came within a quarter of the measured ordering temperature for 8 of 17, and was mostly too high."}, "notes": ["These values belong to the calculated collinear order, which may well not be the real one, and another order would have others.", "The couplings are from the energies of collinear orders, with the relaxed crystal held. 10 runs were made, in cells of up to 24 atoms. The k-meshes have 54 to 60 points. The order's distortion, which is averaged out of the structure, is left out of these runs too. It lowers the calculated order, so the model can understate that order's stability and its ordering temperature.", "The model leaves out anisotropy, which can hold a collinear order against a small gain.", "The Curie–Weiss temperature is much rougher than an ordering temperature, and can have the wrong sign where couplings compete.", "A coupling's neighbours are the number of such pairs that an atom of its first site has, on average.", "With the same couplings, quantum spins S would have mean-field and Curie–Weiss temperatures (S + 1)/S times as large as these classical ones.", "The values leave out spin–orbit coupling.", "The remaining notes are on the crystal's structure and ground state.", "The ground state's two gaps alone don't show whether spin–orbit coupling has inverted the bands.", "With spin–orbit coupling a gap in r²SCAN is usually too narrow, unless the bands are inverted, so it needn't be nearer the real one than the gap without.", "The magnetic orders were compared without spin–orbit coupling, which is strong on Ir, and can change which is lowest.", "r²SCAN can choose the wrong magnetic order, or give one to a crystal that really has none."], "caution": "Some of these results are doubtful; see the notes after them.", "structure": {"cell": {"a": 8.108, "b": 5.215, "c": 8.766, "beta": 96.35}, "sites": [["Cs", "2a", 0, 0, 0], ["Ir", "2c", 0, 0, 0.5], ["P", "4i", 0.3743, 0, 0.6763], ["O", "4i", 0.2412, 0, 0.5339], ["O", "4i", 0.3177, 0, 0.831], ["O", "8j", 0.0113, 0.2616, 0.3426]], "relaxed_in": "r²SCAN", "starting_structure": "a calculated one, made by putting other elements into a structure from the Materials Project or the Crystallography Open Database and relaxing it with the learned potential PET-OMat"}, "values": {"neel_temperature_K": null, "mean_field_temperature_K": 260, "curie_weiss_temperature_K": -334, "model_keeps_the_order": false, "magnon_bandwidth_meV": null, "mean_spins_with_what_they_induce_μB": {"Ir": 2.0}, "chief_couplings": [{"pair": "Ir–Ir", "distance_Å": 4.82, "neighbours": 4, "spins": "half opposed", "J_meV": -4.8}, {"pair": "Ir–Ir", "distance_Å": 5.22, "neighbours": 2, "spins": "opposed", "J_meV": -33.5}]}, "ground_state": {"method": "r²SCAN", "program": "dft", "energy_above_hull_meV_per_atom": 11, "magnetic_order": "antiferromagnetic"}, "notes_on_the_results": {"notes": ["They are fitted to E = −Σ J e·e over pairs of unit vectors, so a positive J favours parallel spins. There are 3 couplings, out to 8.8 Å, which take in those of longer bonds. Of the couplings, 1 is too small to tell from none, and taken as none. The fit has no separate term for one bond within that reach, at 8.11 Å, so its coupling is either missing or taken in by others. The fit misses the energies by 0.09 meV per spin, where those energies span 77 meV per spin.", "All of one atom's couplings add up to: Ir +67.0 meV. In such a sum each counts as positive where it favours this order. In the model, parallel spins lie 77 meV per spin above this order, with the structure held.", "Cooled in UppASD, the model ends in a spiral or canted state, 0.33 meV per spin below this order. That gain is 1.0% of the cooled state's energy. In that state the Ir–Ir pairs at 4.82 Å that are parallel in this order have a mean cosine of −0.06, and the Ir–Ir pairs at 4.82 Å that are opposed in this order have a mean cosine of −0.06.", "In a classical Monte Carlo (UppASD) the cooled state orders at 24 K, against 260 K in mean field. Since that state isn't the collinear order that was calculated, only the mean-field figure, which is nearly the same for both, is given as a value. In two directions or three the order has next to no stiffness against a slow twist, since its couplings are weak there, or cancel. The Monte Carlo's figure then rests on what little holds the order together, and on the shape of the sample that was simulated, so it isn't given as a value. Whether and where the real crystal orders would also depend on quantum fluctuations and on the anisotropy, which is left out.", "The remaining notes are on the crystal's structure and ground state.", "In its magnetic order, a distortion shifts atoms by up to 0.01 Å, which is averaged out in the structure that is given.", "Without a U, the gap in r²SCAN of a compound with moments on an open d shell can be several times too narrow.", "By the formula's charges, its Ir has four 5d electrons, and in an octahedron spin–orbit coupling usually leaves such an ion with no moment (J = 0). So the real crystal may well have no moments on Ir, and no order of them. In our tests K₂OsBr₆ and Ba₂YIrO₆ kept their moments even with the coupling, though both are really non-magnetic (Warzanowski et al., doi:10.1103/PhysRevB.108.125120, 2023; and Hammerath et al., arXiv:1707.06027, 2017)."]}, "run_times": {"this_property": ["r²SCAN single point, 10 runs (24 atoms, spin-polarised): from 6 s (54 k-points) to 26 s (60 k-points) on 16 vCPUs (Intel Xeon), summing to 3.0 min.", "UppASD, classical Heisenberg Monte Carlo temperature scan with the model's ground state (2 spins and 6 couplings per cell, supercells of some thousands of spins): 84 s on 16 vCPUs (Intel Xeon).", "Together these used 70 vCPU-minutes."]}}